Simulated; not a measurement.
{"formula": "La3TaN4", "space_group": "Pmn2_1", "property": "electric field gradients and quadrupole couplings", "method": {"name": "r²SCAN", "program": "dft", "known_error": "In our tests on 74 crystals, none a known magnet or with a U, 83 quadrupole couplings lay typically 10% from the measured ones, but small ones can be far off, and in four salts with nearly degenerate d orbitals Fe's Mössbauer splittings were mostly 1.6 to 3 times too large."}, "notes": ["The gradients are for atoms at rest. Vzz is the tensor's principal value of largest size. A coupling is the size of eQVzz/h, for the isotope's tabulated quadrupole moment Q (Stone, IAEA, INDC(NDS)-0833, 2021). A site's number counts its element's sites in the structure's order.", "Spin–orbit coupling is left out, which can move the gradients at and beside Ta. In our tests it moved some heavy elements' by next to nothing, and Bi's in Bi₂Se₃ by over half.", "The gradients are those of the magnetic state, whose order, uneven filling of the orbitals or slight distortion can give a site a gradient or an asymmetry that the structure's symmetry forbids. Where it makes a site's atoms differ, the largest is given. An NQR line leaves out the hyperfine field of that order, which would split it.", "The remaining notes are on the crystal's structure and ground state.", "r²SCAN can give a metal moments that are too large, or that the real one lacks, and can choose the wrong order."], "caution": "Some of these results are doubtful; see the notes after them.", "structure": {"cell": {"a": 7.842, "b": 7.125, "c": 5.548}, "sites": [["La", "2a", 0, 0.1561, 0], ["La", "4b", 0.2497, 0.347, 0.4975], ["Ta", "2a", 0, 0.835, 0.5361], ["N", "2a", 0, 0.1085, 0.4709], ["N", "2a", 0, 0.832, 0.884], ["N", "4b", 0.2139, 0.703, 0.4597]], "relaxed_in": "r²SCAN", "starting_structure": "a calculated one from the Alexandria database"}, "values": {"sites": {"La1": {"Vzz_1e21_V_per_m2": 8.63, "asymmetry": 0.04, "isotope": "139La", "quadrupole_coupling_size_MHz": 43.0, "highest_NQR_line_MHz": 9.21}, "La2": {"Vzz_1e21_V_per_m2": 8.45, "asymmetry": 0.98, "isotope": "139La", "quadrupole_coupling_size_MHz": 42.1, "highest_NQR_line_MHz": 8.09}, "Ta": {"Vzz_1e21_V_per_m2": 25.4, "asymmetry": 0.11, "isotope": "181Ta", "quadrupole_coupling_size_MHz": 1946, "highest_NQR_line_MHz": 417}, "N1": {"Vzz_1e21_V_per_m2": -2.09, "asymmetry": 0.41, "Vzz_axis": "towards a neighbouring Ta", "isotope": "14N", "quadrupole_coupling_size_MHz": 1.04, "highest_NQR_line_MHz": 0.882}, "N2": {"Vzz_1e21_V_per_m2": -0.33, "asymmetry": 0.83, "Vzz_axis": "at 64° to its shortest bond (to Ta)", "isotope": "14N", "quadrupole_coupling_size_MHz": 0.162, "highest_NQR_line_MHz": 0.155}, "N3": {"Vzz_1e21_V_per_m2": 2.23, "asymmetry": 0.7, "Vzz_axis": "at 87° to its shortest bond (to Ta)", "isotope": "14N", "quadrupole_coupling_size_MHz": 1.1, "highest_NQR_line_MHz": 1.02}}}, "ground_state": {"method": "r²SCAN", "program": "dft", "energy_above_hull_meV_per_atom": 56, "magnetic_order": "ferromagnetic", "kind_of_order_is_decided_in_this_method": false}, "notes_on_the_results": {"notes": ["By Löwdin's projections, N1's p orbital along the axis of Vzz holds 1.42 electrons, and the two across it 1.39 each on average; N2's p orbital along the axis of Vzz holds 1.38 electrons, and the two across it 1.37 each on average; N3's p orbital along the axis of Vzz holds 1.36 electrons, and the two across it 1.41 each on average. These counts move charge from anions to cations, so they compare only between sites with like neighbours, and to about 0.03 electron. In our tests an imbalance of under 0.2 electron followed the gradient poorly.", "At La1, La2 and Ta, a coarser mesh of k-points may change the gradient by up to a quarter, or by 0.04 × 10²¹ V/m² where it is small.", "Where the asymmetry is near 1, Vzz's sign and axis say little.", "The remaining notes are on the crystal's structure and ground state.", "The magnetic order is undecided, since a rougher run with opposed spins, which are slight within the atomic spheres, ended near or below parallel spins and wasn't followed up."]}, "run_times": {"this_property": ["r²SCAN single point with electric field gradients, 2 runs (16 atoms, spin-polarised): 65 s (280 k-points) and 2.5 min (630 k-points) on 16 vCPUs (AMD EPYC).", "r²SCAN single point (16 atoms, 280 k-points, spin-polarised): 96 s on 16 vCPUs (AMD EPYC).", "Together these used 82 vCPU-minutes."]}}